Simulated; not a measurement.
{"material": "amorphous SiO₂/largely crystalline HfO₂ with an oxide layer of 50% Ba and 50% Ga", "family": "dipole layers between amorphous silica and largely crystalline hafnia", "design": {"dopant": "Ga", "codopant": "Ba", "share": 50}, "added_cations_1e14_per_cm2": {"Ba": 3.63, "Ga": 3.63}, "method": "Learned potentials made this structure. NEP89 quenched the two films, and PET-MAD relaxed them, and then, with every mass set to 25 u, melted the middle of the stack at 5000 K, held it at 3200 K for 4.5 ps, cooled it to 1400 K in 9 ps and then to 100 K, and relaxed it. r²SCAN at 500 eV (PAW, Γ point, dipole correction) then relaxed it for up to 12 steps, towards 0.12 eV/Å. Atoms tagged 0 stayed where the potentials put them, and those tagged 2 moved as one body. The undoped stacks' and crystalline oxides' values were calculated beforehand in the DFT code, with the same PAW files. A threshold shift is the vacuum step of a blank, which is the same stack with a layer of HfO₂, less this stack's.", "check_against_measurements": "This method missed its check: for six elements, differences between mean shifts were 0.32 V off, where 0.25 was allowed and predicting no change gives 0.44. That supports a large change's direction, and not its size. The other quantities are unchecked. No measured shift was compared for Ba. No measured shift was compared for Ga.", "limits": "There is no silicon channel, gate metal or fixed charge, and the layer was put at the interface by hand. The potentials have no explicit long-range electrostatics. PET-MAD's energies favour large dipoles more than r²SCAN's do, so it probably exaggerates differences between layers. The slab's free faces can set its gap. The melt's height is fixed by an assumed volume for each oxide, which the added thickness mostly repeats.", "note": "This is one small glass. Its step scatters from glass to glass by 0.6 to 1.2 V, depending on the layer, so only the mean of many is a prediction. A state's shares are as the DFT code divides it among the atoms, and another division would give other shares.", "zero_of_the_shifts": "The blank only adds HfO₂ to HfO₂, which should shift nothing, yet its vacuum step lies 0.26 ± 0.05 V from that of the stack with no layer, for an unknown cause. So the zero of these shifts is unsure by about that much, and those from the blank were mostly more negative than the measured ones.", "threshold_shift_of_all_cells_V": {"mean": -0.695, "standard_error": 0.082, "cells": 128, "mean_from_the_stack_with_no_layer": -0.43}, "r2SCAN": {"vacuum_step_hafnia_less_silica_eV": -2.514, "slab_gap_eV": 2.898, "highest_filled_state_shares": {"O": 0.94, "Si": 0.06, "Hf": 0.0, "Ga": 0.0, "Ba": 0.01}, "lowest_empty_state_shares": {"O": 0.4, "Si": 0.0, "Hf": 0.6, "Ga": 0.0, "Ba": 0.0}, "threshold_shift_V": 1.086, "largest_force_left_eV_per_angstrom": 0.113, "dopants": {"Ba": {"effective_coordination_number": 5.65, "oxygen_bond_angstrom": 2.689, "share_of_its_oxygens_on_Si": 0.55, "share_of_its_oxygens_on_Hf": 0.45}, "Ga": {"effective_coordination_number": 3.93, "oxygen_bond_angstrom": 1.856, "share_of_its_oxygens_on_Si": 0.33, "share_of_its_oxygens_on_Hf": 0.67}}, "Si_O_Si_bridges": 42, "oxygens_on_one_Si": 12, "O_O_bonds": 0}, "structure_from_the_learned_potentials": {"cell_angstrom": [10.5, 10.5, 29.0], "elements": "O Si Si Si O O O Si O O O Si Si O Si O Si Si Si O Si O O Si O O O Si Si O O O O O Si O O Si O O Si O O O O Si O O Si O O O O Si O Si O O O Si Si O O Si O O O O O O O O O O O O O O O Hf O O O Hf O O O Hf O O Hf O Hf O O O O Hf O O O Hf O O Hf O O Hf Hf Hf O O O Hf O Hf O O O O O Hf Hf Hf Hf O O O Hf Hf O O Hf O O O Hf Hf Hf O Hf O O O O O O O Ga Ga Ga Ba O O O Ba O O Ga Ba Ba O", "tags": "001111000001101110010001101001100011101001111100110101001111100011011110122121111112121212212111211222211221211221212212121221111222122211212221111111111111111111", "positions_angstrom": [[3.377, 3.662, 5.787], [4.443, 4.417, 6.771], [6.916, 6.308, 8.966], [5.754, 1.808, 11.11], [6.762, 7.453, 12.187], [10.409, 5.476, 11.077], [4.053, 10.207, 8.236], [3.452, 9.07, 7.233], [10.32, 10.194, 5.6], [0.429, 7.787, 6.884], [9.6, 4.135, 7.098], [5.208, 8.009, 11.939], [4.991, 9.949, 9.544], [0.727, 4.237, 5.143], [2.396, 1.346, 14.17], [4.745, 0.658, 10.579], [0.315, 6.997, 11.04], [1.226, 7.245, 8.232], [0.24, 4.218, 8.217], [3.72, 0.35, 14.36], [5.361, 7.169, 6.715], [0.87, 9.965, 8.055], [9.397, 2.346, 5.11], [8.024, 7.944, 11.287], [0.744, 1.131, 10.041], [4.699, 8.564, 6.329], [7.22, 1.518, 10.422], [9.644, 3.925, 5.511], [10.428, 0.563, 8.73], [1.775, 7.077, 11.778], [9.056, 10.401, 9.203], [4.219, 6.012, 6.648], [7.773, 5.666, 7.743], [6.551, 6.678, 5.723], [0.669, 1.426, 11.685], [5.041, 3.195, 10.736], [10.041, 3.599, 9.49], [0.819, 9.331, 6.555], [1.168, 0.622, 14.901], [2.749, 7.837, 8.07], [1.814, 3.294, 5.99], [7.958, 7.086, 9.914], [10.11, 0.463, 12.38], [4.763, 8.969, 13.099], [9.078, 5.424, 16.569], [2.952, 5.93, 11.942], [6.019, 4.172, 6.378], [0.948, 5.666, 8.328], [7.663, 0.041, 9.93], [6.496, 10.021, 8.943], [9.992, 1.498, 7.477], [9.574, 7.791, 11.807], [1.41, 1.772, 5.579], [4.549, 4.415, 9.814], [2.364, 9.515, 6.104], [7.235, 5.285, 6.233], [4.415, 6.61, 12.144], [2.099, 1.444, 12.544], [0.542, 7.745, 9.625], [9.715, 4.007, 11.035], [9.096, 5.873, 14.99], [4.112, 3.984, 8.295], [5.928, 7.349, 8.243], [10.37, 1.303, 5.896], [5.889, 5.344, 9.759], [0.18, 2.987, 11.899], [1.483, 3.366, 7.588], [7.712, 9.526, 11.195], [4.872, 8.588, 10.449], [8.25, 3.889, 11.561], [3.234, 5.061, 10.571], [8.346, 4.826, 5.117], [10.017, 1.428, 18.109], [3.387, 5.36, 22.073], [10.386, 0.108, 22.07], [10.465, 6.99, 18.238], [6.886, 7.887, 21.883], [5.439, 3.901, 19.5], [0.058, 6.181, 14.36], [3.368, 8.152, 19.806], [6.891, 6.362, 18.321], [1.674, 9.239, 19.461], [6.412, 10.06, 14.925], [10.387, 3.886, 23.458], [8.806, 9.203, 19.552], [8.635, 2.592, 23.83], [0.213, 4.415, 18.907], [1.636, 1.222, 22.352], [3.077, 4.483, 18.993], [5.136, 7.844, 23.838], [3.387, 3.884, 23.455], [5.761, 2.401, 15.315], [5.138, 1.221, 22.352], [6.733, 1.15, 18.204], [1.659, 6.756, 20.267], [3.92, 1.854, 17.877], [3.385, 2.633, 21.869], [8.497, 0.095, 18.143], [5.088, 1.447, 20.296], [1.64, 5.032, 23.889], [3.386, 0.106, 22.067], [8.636, 6.478, 22.37], [1.636, 2.592, 23.823], [4.799, 4.58, 16.664], [7.206, 8.598, 15.903], [8.637, 10.288, 23.886], [10.387, 5.362, 22.077], [6.851, 7.93, 19.661], [10.385, 9.141, 23.465], [0.031, 8.138, 19.841], [5.142, 6.781, 20.224], [5.136, 2.59, 23.824], [10.379, 2.637, 21.871], [8.89, 5.527, 18.474], [5.137, 5.031, 23.888], [1.663, 5.715, 18.217], [10.377, 7.888, 21.884], [8.634, 7.845, 23.844], [2.864, 2.644, 15.056], [6.885, 2.635, 21.87], [8.218, 4.775, 14.257], [8.636, 1.225, 22.355], [6.825, 2.486, 19.775], [5.139, 6.473, 22.366], [6.888, 3.884, 23.458], [8.641, 6.734, 20.22], [5.033, 9.296, 19.614], [8.591, 1.401, 20.263], [4.143, 8.802, 15.034], [3.386, 9.14, 23.462], [6.888, 5.36, 22.075], [1.638, 10.287, 23.883], [10.224, 2.623, 19.67], [5.135, 10.287, 23.884], [1.634, 7.845, 23.837], [8.638, 5.033, 23.89], [4.936, 5.498, 18.367], [3.552, 2.694, 19.7], [6.887, 9.139, 23.464], [1.656, 1.894, 20.028], [1.637, 6.474, 22.366], [6.887, 0.107, 22.07], [3.384, 7.885, 21.881], [6.829, 9.073, 17.888], [6.02, 1.748, 12.692], [5.545, 7.48, 15.554], [8.317, 3.75, 19.234], [2.711, 5.167, 13.336], [4.266, 2.854, 16.259], [5.255, 10.445, 18.11], [5.463, 0.975, 14.242], [5.751, 5.059, 14.093], [1.869, 5.298, 16.387], [8.396, 7.376, 14.919], [2.476, 7.79, 14.872], [8.56, 2.329, 13.549], [8.937, 9.766, 16.441], [4.136, 9.729, 16.876], [1.835, 6.015, 14.737], [1.759, 0.398, 17.305], [0.014, 9.026, 14.063], [3.421, 6.954, 18.204]]}, "structure_after_r2SCAN": {"cell_angstrom": [10.5, 10.5, 29.0], "elements": "O Si Si Si O O O Si O O O Si Si O Si O Si Si Si O Si O O Si O O O Si Si O O O O O Si O O Si O O Si O O O O Si O O Si O O O O Si O Si O O O Si Si O O Si O O O O O O O O O O O O O O O Hf O O O Hf O O O Hf O O Hf O Hf O O O O Hf O O O Hf O O Hf O O Hf Hf Hf O O O Hf O Hf O O O O O Hf Hf Hf Hf O O O Hf Hf O O Hf O O O Hf Hf Hf O Hf O O O O O O O Ga Ga Ga Ba O O O Ba O O Ga Ba Ba O", "tags": "001111000001101110010001101001100011101001111100110101001111100011011110122121111112121212212111211222211221211221212212121221111222122211212221111111111111111111", "positions_angstrom": [[3.377, 3.662, 5.787], [4.443, 4.417, 6.771], [6.914, 6.308, 8.96], [5.766, 1.842, 11.106], [6.75, 7.473, 12.191], [10.47, 5.494, 11.092], [4.053, 10.207, 8.236], [3.452, 9.07, 7.233], [10.32, 10.194, 5.6], [0.429, 7.787, 6.884], [9.6, 4.135, 7.098], [5.201, 8.056, 11.954], [4.993, 9.974, 9.545], [0.727, 4.237, 5.143], [2.353, 1.432, 14.133], [4.759, 0.684, 10.587], [0.321, 7.027, 11.041], [1.226, 7.245, 8.232], [0.24, 4.218, 8.217], [3.704, 0.482, 14.306], [5.361, 7.169, 6.715], [0.87, 9.965, 8.055], [9.397, 2.346, 5.11], [8.014, 7.95, 11.282], [0.735, 1.162, 10.033], [4.699, 8.564, 6.329], [7.237, 1.542, 10.433], [9.644, 3.925, 5.511], [10.428, 0.563, 8.73], [1.776, 7.135, 11.784], [9.062, 10.405, 9.221], [4.219, 6.012, 6.648], [7.773, 5.666, 7.743], [6.551, 6.678, 5.723], [0.638, 1.475, 11.662], [5.03, 3.211, 10.729], [10.018, 3.629, 9.492], [0.819, 9.331, 6.555], [1.156, 0.653, 14.86], [2.749, 7.837, 8.07], [1.814, 3.294, 5.99], [7.952, 7.095, 9.913], [10.085, 0.519, 12.372], [4.786, 8.998, 13.147], [9.034, 5.6, 16.585], [2.942, 5.978, 11.947], [6.019, 4.172, 6.378], [0.948, 5.666, 8.328], [7.668, 0.059, 9.939], [6.499, 10.049, 8.951], [9.992, 1.498, 7.477], [9.564, 7.796, 11.805], [1.41, 1.772, 5.579], [4.541, 4.434, 9.811], [2.364, 9.515, 6.104], [7.235, 5.285, 6.233], [4.398, 6.664, 12.156], [2.067, 1.528, 12.516], [0.536, 7.759, 9.621], [9.703, 4.068, 11.022], [9.066, 6.017, 14.999], [4.112, 3.984, 8.295], [5.928, 7.349, 8.243], [10.37, 1.303, 5.896], [5.883, 5.354, 9.757], [0.131, 3.024, 11.89], [1.483, 3.366, 7.588], [7.708, 9.535, 11.2], [4.867, 8.625, 10.466], [8.237, 4.01, 11.551], [3.239, 5.091, 10.591], [8.346, 4.826, 5.117], [9.931, 1.722, 18.074], [3.308, 5.684, 22.05], [10.307, 0.433, 22.047], [10.394, 7.265, 18.209], [6.806, 8.212, 21.86], [5.378, 4.182, 19.44], [0.035, 6.332, 14.395], [3.291, 8.433, 19.766], [6.828, 6.624, 18.308], [1.603, 9.52, 19.39], [6.363, 10.25, 14.98], [10.308, 4.21, 23.436], [8.755, 9.501, 19.529], [8.556, 2.917, 23.807], [0.148, 4.711, 18.935], [1.557, 1.547, 22.33], [3.016, 4.803, 19.026], [5.056, 8.169, 23.815], [3.308, 4.209, 23.432], [5.639, 2.628, 15.281], [5.059, 1.546, 22.33], [6.654, 1.404, 18.177], [1.587, 7.063, 20.251], [3.799, 2.168, 17.853], [3.306, 2.958, 21.846], [8.438, 0.368, 18.113], [5.012, 1.754, 20.279], [1.561, 5.357, 23.866], [3.307, 0.431, 22.044], [8.557, 6.802, 22.347], [1.556, 2.916, 23.8], [4.697, 4.813, 16.638], [7.183, 8.782, 15.917], [8.558, 10.613, 23.864], [10.308, 5.686, 22.054], [6.779, 8.187, 19.644], [10.306, 9.466, 23.442], [-0.034, 8.425, 19.807], [5.057, 7.068, 20.196], [5.057, 2.915, 23.802], [10.3, 2.962, 21.848], [8.827, 5.79, 18.478], [5.058, 5.356, 23.865], [1.589, 5.985, 18.193], [10.298, 8.213, 21.861], [8.555, 8.17, 23.822], [2.723, 2.734, 15.061], [6.806, 2.96, 21.847], [8.223, 4.888, 14.275], [8.557, 1.55, 22.332], [6.745, 2.762, 19.744], [5.06, 6.798, 22.343], [6.809, 4.209, 23.435], [8.575, 7.032, 20.204], [4.964, 9.578, 19.604], [8.509, 1.685, 20.242], [4.093, 8.957, 15.054], [3.307, 9.465, 23.439], [6.809, 5.685, 22.052], [1.558, 10.612, 23.86], [10.143, 2.904, 19.644], [5.056, 10.612, 23.861], [1.555, 8.17, 23.814], [8.559, 5.358, 23.868], [4.856, 5.773, 18.308], [3.471, 2.991, 19.664], [6.808, 9.464, 23.441], [1.576, 2.18, 20.017], [1.558, 6.799, 22.344], [6.808, 0.432, 22.047], [3.305, 8.21, 21.858], [6.764, 9.32, 17.881], [6.046, 1.802, 12.686], [5.498, 7.68, 15.673], [8.258, 4.019, 19.232], [2.689, 5.242, 13.36], [4.139, 3.097, 16.211], [5.216, 10.658, 18.061], [5.422, 1.153, 14.257], [5.779, 5.287, 14.126], [1.818, 5.411, 16.404], [8.326, 7.506, 14.922], [2.464, 7.893, 14.884], [8.547, 2.444, 13.528], [8.892, 9.973, 16.452], [4.035, 9.97, 16.879], [1.82, 6.122, 14.742], [1.682, 0.717, 17.27], [-0.016, 9.096, 14.041], [3.334, 7.235, 18.164]]}, "run_times": ["melt and quench of 2 cells with the learned potential PET-MAD, 64 runs (162 atoms): 2,363 to 5,085 s each on 4 vCPUs (AMD EPYC, Intel Xeon).", "r²SCAN relaxation, 128 runs (162 atoms): 105 to 721 s each on 16 vCPUs (AMD EPYC, Intel Xeon).", "HSE06 single point, 4 runs (162 atoms): 420 to 1,134 s each on 16 vCPUs (AMD EPYC, Intel Xeon)."]}